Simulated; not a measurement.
{"formula": "Sr5V3O12F", "space_group": "P6_3/m", "property": "effective masses", "method": {"name": "r²SCAN without spin–orbit coupling or phonons, as the bare bands' conductivity masses, averaged over each edge's carriers at 300 K", "program": "The DFT code and BoltzTraP2 26.3.1"}, "notes": ["A carrier's mass is the harmonic mean over directions.", "The distance to the next band is the least at one k-point, among the states within 0.1 eV of the edge.", "A density-of-states mass gives the effective density of states at 300 K, and can lie under the conductivity mass where a band isn't parabolic.", "Coordinates of k are in the reciprocal axes of the conventional cell.", "The remaining notes are on the crystal's structure and ground state.", "In our tests on thirteen oxides of pentavalent V, the gap in r²SCAN was from 13% narrower than the measured one to 30% wider, and more often wider."], "caution": "Some of these results are doubtful; see the notes after them.", "values": {"electron_mass_mₑ": 17, "electron_masses_by_direction_mₑ": {"in the ab plane": 39, "along c": 7.7}, "electron_density_of_states_mass_mₑ": 20, "effective_density_of_conduction_states_at_300_K_per_cm3": 2.2e+21, "conduction_bottom_at": "near k = (0, 0, 0.28)", "distance_to_the_next_conduction_band_eV": 0.0, "hole_mass_mₑ": 34, "hole_masses_by_direction_mₑ": {"in the ab plane": 35, "along c": 32}, "hole_density_of_states_mass_mₑ": 18, "effective_density_of_valence_states_at_300_K_per_cm3": 2e+21, "valence_top_at": "near k = (0.17, 0.08, 0)", "distance_to_the_next_valence_band_eV": 0.0}, "structure": {"cell": {"a": 10.008, "c": 7.43}, "sites": [["Sr", "4f", "1/3", "2/3", 0.0011], ["Sr", "6h", 0.0097, 0.2494, 0.25], ["V", "6h", 0.3991, 0.3678, 0.25], ["O", "6h", 0.1656, 0.6825, 0.25], ["O", "6h", 0.5297, 0.1268, 0.25], ["O", "12i", 0.0918, 0.3411, 0.5675], ["F", "2a", 0, 0, 0.25]], "relaxed_in": "r²SCAN", "starting_structure": "a calculated one from the Materials Project"}, "ground_state": {"method": "r²SCAN", "program": "dft", "energy_above_hull_meV_per_atom": 0, "magnetic_order": "none"}, "notes_on_the_results": {"notes": ["The interpolation failed our checks on a uniform k-mesh of 96 points, so these masses are from one of 288, with any finer points near the band edges."], "on_the_method": {"known_error": "We have no test on bands as narrow as its electrons' and holes', whose masses depend strongly on the functional, and whose real carriers often hop as small polarons."}}, "run_times": {"this_property": ["r²SCAN single point with band energies, 9 runs (42 atoms, 3×3×3 k-mesh): from 15 s (bands at 16 k-points) to 2.1 min (bands at 320 k-points) on 16 vCPUs, summing to 8.5 min.", "r²SCAN single point with band energies, 2 runs (42 atoms, 3×3×3 k-mesh, bands at 2 k-points): 22 to 23 s each on 4 vCPUs (AMD EPYC).", "BoltzTraP2, band interpolation and Boltzmann transport, 2 runs (42 atoms, 27 bands): 6 s (53 irreducible k-points) and 8 s (264 irreducible k-points) on 4 vCPUs (Intel Xeon).", "Together these used 2.3 vCPU-hours."]}}